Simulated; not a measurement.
{"formula": "Pt", "space_group": "Fm-3m", "property": "sound speeds, the Debye temperature, and rough estimates of the thermal conductivity", "method": {"name": "Christoffel's equation for sound, starting from the crystal as relaxed in SCAN", "program": "VASP 6.6.1", "in_general": "The elastic constants, from strained cells in the ground state's own method, give the speeds and the Debye temperature. Cahill's model gives the conductivity of a glass, and Slack's formula a rough one for the crystal, with no scattering calculated and the anharmonicity guessed from Poisson's ratio. In our test on 51 measured crystals, with r²SCAN's elastic constants, Slack's was typically off by a factor of 2.6, either way. The ground state's own program gives the stresses. Our own scripts fit the elastic constants to them, and apply the published formulas."}, "caution": "Some of these results are doubtful; see the notes after them.", "values": {"longitudinal_sound_speed_of_a_polycrystal_in_km/s": null, "shear_sound_speed_of_a_polycrystal_in_km/s": null, "Debye_mean_of_the_sound_speeds_in_km/s": null, "highest_sound_speed_in_any_direction_in_km/s": null, "lowest_sound_speed_in_any_direction_in_km/s": null, "acoustic_impedance_of_a_polycrystal_in_MRayl": null, "Debye_temperature_from_the_elastic_constants_in_K": null, "least_lattice_thermal_conductivity_at_300_K_by_Cahill's_model_in_W/(m_K)": null, "lattice_thermal_conductivity_at_300_K_by_Slack's_formula_in_W/(m_K)": null}, "structure": {"cell": {"a": 3.913}, "sites": [["Pt", "4a", 0, 0, 0]], "relaxed_in": "SCAN", "starting_structure": "a measured one from the Crystallography Open Database"}, "notes_on_the_results": {"notes": ["Sound, from the elastic constants by VASP's SCAN: not settled. A strained cell lies 0.9 meV per atom lower than it would if its stress were linear in the strain, so the stresses give no reliable elastic constants. That can happen where a strain lets an open shell's orbitals or spins settle into another state, or where the crystal is near an instability."]}, "run_times": {"this_calculation": ["The learned potential PET-OMat, finite-difference Hessian to precondition DFT's relaxation, 4 runs (1 atom): 1 s each on 4 vCPUs (Intel Xeon), summing to 4 s.", "VASP, SCAN relaxation in a fixed cell for the elastic constants, 4 runs (1 atom, 29×29×29 k-mesh, spin-polarised, 1 step): 62 s to 23 min each on 16 vCPUs, summing to 51 min.", "Together these used 14 vCPU-hours."]}}